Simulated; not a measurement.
{"formula": "RbAuI2", "space_group": "R-3m", "property": "band gap", "method": {"name": "HSE06, without phonons or spin–orbit coupling, but for the values that name the coupling", "program": "dft"}, "notes": ["HSE06's band edges were sought on its k-mesh, at points where the ground state's bands lie at or near their edges, and where its own levels pointed to a narrower gap. So a place that symmetry doesn't fix is usually taken from those bands, and is only rough.", "The change that spin–orbit coupling makes to the gap is from HSE06 made self-consistent with it.", "Coordinates of k are in the reciprocal axes of the conventional cell."], "structure": {"cell": {"a": 5.75, "c": 24.418}, "sites": [["Rb", "3a", 0, 0, 0], ["Au", "3b", 0, 0, 0.5], ["I", "6c", 0, 0, 0.3955]], "relaxed_in": "r²SCAN+rVV10", "starting_structure": "a calculated one from the Alexandria database"}, "values": {"band_gap_eV": 4.16, "gap_type": "indirect", "valence_top_at": "zone-boundary point k = (0, 0, 1.5)", "conduction_bottom_at": "Γ", "least_direct_gap_eV": 4.65, "least_direct_gap_at": "near k = (0, 0, 0.25)", "band_gap_with_spin_orbit_eV": 3.77, "least_direct_gap_with_spin_orbit_eV": 4.29}, "ground_state": {"method": "r²SCAN+rVV10", "program": "dft", "energy_above_hull_meV_per_atom": 169, "band_gap_eV": 3.42, "band_gap_with_spin_orbit_eV": 3.05, "magnetic_order": "none"}, "notes_on_the_results": {"notes": ["The remaining notes are on the crystal's structure and ground state.", "Another structure of this formula, one from our own calculations in space group I4/mcm, lies 127 meV per atom below the crystal."], "on_the_method": {"known_error": "In our tests on ten ionic halides to which it gave 4 to 6 eV, HSE06 was 1.1 to 2.6 eV narrower than the measured band gap."}}, "run_times": {"this_property": ["HSE06 single point with band energies, 2 runs (4 atoms, 25 k-points): 9 s (bands at 2 k-points) and 14 s (bands at 4 k-points) on 16 vCPUs (Intel Xeon).", "HSE06+SOC single point with band energies (4 atoms, 25 k-points, bands at 2 k-points): 54 s on 16 vCPUs (Intel Xeon).", "Together these used 21 vCPU-minutes."]}}